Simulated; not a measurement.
{"formula": "KYb(NH2)4", "space_group": "C2/c", "property": "refractive index and optical absorption", "method": {"name": "r²SCAN by independent particles, moved to HSE06's gap, without excitons, local fields, phonons or spin–orbit coupling", "program": "dft", "known_error": "We have no test on compounds of ytterbium, and in our tests on 54 other crystals with direct gaps over 1.2 eV, it missed the refractive index measured below the gap by 3% on average."}, "notes": ["Spin–orbit coupling, which is left out, splits a partly filled f shell, and may change the gap and this spectrum markedly.", "The onsets share the error of HSE06's gap. We have no test on such magnets, and in our tests on 44 magnetic insulators of 3d metals HSE06 missed the measured gap by 0.7 eV on average.", "The remaining notes are on the crystal's structure and ground state.", "r²SCAN binds trivalent Yb too weakly, by about 0.6 eV for each Yb atom beyond its usual error, and divalent YbCl₂ by 0.4, in our tests against measurement. It also puts Yb's filled 4f levels too high, which narrows the gap of a compound of divalent Yb or closes it.", "Beside the open 4f shell of trivalent Ce, Eu or Yb, the gap in r²SCAN usually opens at the 4f levels, and was 4 to 8 times too narrow in our tests on five oxides.", "With spin–orbit coupling a gap in r²SCAN is usually too narrow, so it needn't be nearer the real one than the gap without.", "r²SCAN can choose the wrong magnetic order, or give one to a crystal that really has none."], "caution": "Some of these results are doubtful; see the notes after them.", "structure": {"cell": {"a": 7.194, "b": 16.335, "c": 5.903, "beta": 120.28}, "sites": [["K", "4e", 0, 0.1941, 0.25], ["Yb", "4e", 0, 0.4358, 0.25], ["N", "8f", 0.2137, 0.4562, 0.708], ["N", "8f", 0.2101, 0.3368, 0.2071], ["H", "8f", 0.1435, 0.3094, 0.0272], ["H", "8f", 0.1339, 0.0212, 0.2079], ["H", "8f", 0.1444, 0.1441, 0.7628], ["H", "8f", 0.2151, 0.4176, 0.8449]], "relaxed_in": "r²SCAN", "starting_structure": "a guess, made by putting other elements into another crystal's structure, and relaxing or resizing it with learned potentials"}, "values": {"refractive_index_at_long_wavelengths": 1.59, "electronic_permittivity": 2.53, "refractive_index_at_589_nm": 1.61, "refractive_index_at_589_nm_by_polarisation": {"at 57° from c": 1.58, "along b": 1.62, "at 27° from a": 1.63}, "birefringence_at_long_wavelengths": 0.049, "birefringence_at_589_nm": 0.059, "abbe_number": 40, "onset_of_direct_absorption_at_1_per_μm_eV": 4.11, "onset_above_band_gap_eV": 0.08, "onset_of_direct_absorption_at_10_per_μm_eV": 4.87, "direct_absorption_at_589_nm_per_μm": 0, "efficiency_of_an_ideal_solar_cell_0.5_μm_thick_by_direct_absorption_percent": 0.0}, "ground_state": {"method": "r²SCAN", "program": "dft", "energy_above_hull_meV_per_atom": 0, "magnetic_order": "ferromagnetic", "kind_of_order_is_decided_in_this_method": false}, "notes_on_the_results": {"notes": ["The shift to HSE06's gap, of 3.31 eV, is probably set by d or f levels. It would then be false for the other transitions, and this spectrum far from the real one.", "Every transition is moved up by 3.31 eV, which makes the least direct gap 4.11 eV, as in HSE06. The band gap in HSE06 is 4.02 eV, and without a phonon or the flip of a spin nothing is absorbed between the two.", "The transition across r²SCAN's least direct gap, at Γ, is weak: its Kane energy 2|p|²/m is 0.01 eV, as a mean over polarisations. The first transition at that point whose mean Kane energy is 1 eV or more lies 2.50 eV higher.", "Some polarisation reaches 1 per μm at 4.11 eV, and at 4.19 eV all of them do, a spread of 0.08 eV. The first polarisation lies at 4° from c and the last at 42° from a, 83° apart.", "Up to 11 eV, the mean ε₂, smoothed by 0.1 eV, has peaks of 0.57 at 4.3 eV, 0.54 at 4.9 eV, 0.52 at 5.7 eV and 2.0 at 9.6 eV.", "The shift exceeds the gap that it corrects, so the strength of the absorption near the edge is uncertain. Where that absorption is strong, the index is uncertain too, even at long wavelengths. In a magnet one shift for all transitions is crude, and those within an ion's own shell, which colour many such crystals, are missing. r²SCAN misplaces the f levels of Yb, so the transitions from or to them are unreliable.", "The remaining notes are on the crystal's structure and ground state.", "The magnetic order is undecided, since the lowest states are too close to rank with confidence."]}, "run_times": {"this_property": ["HSE06 single point with band energies (28 atoms, 24 k-points, bands at 3 k-points, spin-polarised): 11 min on 16 vCPUs (Intel Xeon).", "r²SCAN single point with independent-particle optics, 2 runs (28 atoms, 160 k-points, spin-polarised): 2.6 min (1 k-point for the optics, 45 empty bands) and 8.2 min (81 empty bands, k·p interpolation between the k-points) on 16 vCPUs.", "Together these used 5.7 vCPU-hours."]}}